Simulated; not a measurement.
{"formula": "Mn3S4", "space_group": "P-1", "property": "electric field gradients and quadrupole couplings", "method": {"name": "r²SCAN", "program": "dft", "known_error": "In our tests on 74 crystals, none a known magnet or with a U, 83 quadrupole couplings lay typically 10% from the measured ones, but small ones can be far off, and in four salts with nearly degenerate d orbitals Fe's Mössbauer splittings were mostly 1.6 to 3 times too large."}, "notes": ["The gradients are for atoms at rest. Vzz is the tensor's principal value of largest size. A coupling is the size of eQVzz/h, for the isotope's tabulated quadrupole moment Q (Stone, IAEA, INDC(NDS)-0833, 2021). A site's number counts its element's sites in the structure's order.", "The gradients are those of the magnetic state, whose order, uneven filling of the orbitals or slight distortion can give a site a gradient or an asymmetry that the structure's symmetry forbids. Where it makes a site's atoms differ, the largest is given. An NQR line leaves out the hyperfine field of that order, which would split it.", "The remaining notes are on the crystal's structure and ground state.", "r²SCAN can give a metal moments that are too large, or that the real one lacks, and can choose the wrong order.", "r²SCAN's large moments on Mn made several metals' volumes over 5% too large in our tests."], "caution": "Some of these results are doubtful; see the notes after them.", "values": {"sites": {"Mn1": {"Vzz_1e21_V_per_m2": -0.91, "asymmetry": 0.94, "Vzz_axis": "at 18° to its shortest bond (to S)", "isotope": "55Mn", "quadrupole_coupling_size_MHz": 7.28, "highest_NQR_line_MHz": 1.94}, "Mn2": {"Vzz_1e21_V_per_m2": -1.89, "asymmetry": 0.91, "Vzz_axis": "towards a neighbouring S", "isotope": "55Mn", "quadrupole_coupling_size_MHz": 15.1, "highest_NQR_line_MHz": 4.04}, "Mn3": {"Vzz_1e21_V_per_m2": 0.99, "asymmetry": 0.73, "Vzz_axis": "towards a neighbouring S", "isotope": "55Mn", "quadrupole_coupling_size_MHz": 7.93, "highest_NQR_line_MHz": 2.19}, "S1": {"Vzz_1e21_V_per_m2": -5.11, "asymmetry": 0.48, "isotope": "33S", "quadrupole_coupling_size_MHz": 8.58, "highest_NQR_line_MHz": 4.45}, "S2": {"Vzz_1e21_V_per_m2": 6.35, "asymmetry": 0.11, "isotope": "33S", "quadrupole_coupling_size_MHz": 10.7, "highest_NQR_line_MHz": 5.34}, "S3": {"Vzz_1e21_V_per_m2": -2.97, "asymmetry": 0.54, "isotope": "33S", "quadrupole_coupling_size_MHz": 4.99, "highest_NQR_line_MHz": 2.61}, "S4": {"Vzz_1e21_V_per_m2": 2.75, "asymmetry": 0.44, "isotope": "33S", "quadrupole_coupling_size_MHz": 4.61, "highest_NQR_line_MHz": 2.38}}}, "structure": {"cell": {"a": 3.779, "b": 9.234, "c": 9.318, "alpha": 61.44, "beta": 88, "gamma": 89.21}, "sites": [["Mn", "2i", 0.2227, 0.472, 0.1548], ["Mn", "2i", 0.2345, 0.6519, 0.3847], ["Mn", "2i", 0.2358, 0.8692, 0.9814], ["S", "2i", 0.153, 0.3319, 0.8287], ["S", "2i", 0.2784, 0.359, 0.4438], ["S", "2i", 0.2838, 0.9605, 0.1762], ["S", "2i", 0.2864, 0.6801, 0.8716]], "relaxed_in": "r²SCAN", "starting_structure": "a guess, made by putting other elements into another crystal's structure, and relaxing or resizing it with learned potentials"}, "ground_state": {"method": "r²SCAN", "program": "dft", "energy_above_hull_meV_per_atom": 76, "magnetic_order": "antiferromagnetic"}, "notes_on_the_results": {"notes": ["By Löwdin's projections, Mn1's d orbitals hold 5.37 electrons, and dxy + dx²−y² − (dxz + dyz)/2 − dz² is +0.07, with z along the axis of Vzz; Mn2's d orbitals hold 5.37 electrons, and dxy + dx²−y² − (dxz + dyz)/2 − dz² is 0.00, with z along the axis of Vzz; Mn3's d orbitals hold 5.39 electrons, and dxy + dx²−y² − (dxz + dyz)/2 − dz² is −0.13, with z along the axis of Vzz. These counts move charge from anions to cations, so they compare only between sites with like neighbours, and to about 0.03 electron. A positive imbalance makes Vzz more positive, but uneven p orbitals, which aren't counted, often outweigh it.", "At S1, S2, S3 and S4, a coarser mesh of k-points may change the gradient by up to a quarter, or by 0.04 × 10²¹ V/m² where it is small.", "Where the asymmetry is near 1, Vzz's sign and axis say little.", "The remaining notes are on the crystal's structure and ground state.", "The crystal's relaxation began in space group P6_3/m with 14 atoms in the primitive cell, and didn't keep that symmetry.", "Another structure of this formula, one built by analogy with a form of V₃S₄, in space group P-1 too but 10% smaller in volume, lies 54 meV per atom below the crystal.", "Against the structure on which the magnetic orders were first compared, the lowest one's relaxation strains the crystal by up to 4.3% and shifts atoms by up to 0.36 Å.", "The ground state's bands, in r²SCAN, touch or overlap only slightly, and that functional can close a real gap."]}, "run_times": {"this_property": ["r²SCAN single point with electric field gradients, 2 runs (28 atoms, spin-polarised): 2.5 min (120 k-points) and 6.7 min (210 k-points) on 16 vCPUs (AMD EPYC).", "r²SCAN single point (28 atoms, 189 k-points, spin-polarised): 11 min on 16 vCPUs (Intel Xeon).", "Together these used 5.4 vCPU-hours."]}}